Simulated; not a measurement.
{"property": "hyperfine couplings of a paramagnetic defect, as ESR and ENDOR would see them", "host": "silicon", "formula": "Si", "defect": "B on a site of Si next to a vacancy of Si", "symbol": "B_Si–v_Si", "charge": -1, "spin_S": "1", "method": "Every coupling is calculated by DFT, and not measured, in the plane-wave PAW program VASP 6.6.1 (a patched build), with the tensors as in Szász, Hornos, Marsman and Gali (Phys. Rev. B 88, 075202). Each is under its method's name: the screened hybrid HSE06; DD-PBE0, an unscreened hybrid with a share of 1/ε∞ = 0.089 of exact exchange (with ε∞ from HSE06 in our DFT code); the meta-GGA r²SCAN; or the GGA PBEsol. With less exact exchange a trapped carrier tends to spread further. The cell has 216 sites, on r²SCAN's lattice from our DFT code, with the Γ point alone, a cutoff of 400 eV and the PAW files B and Si_GW. The starting structure and the spin came from an earlier search over sites, shapes and spins, in r²SCAN and HSE06 in our DFT code. HSE06 relaxed it at that spin, aiming at forces under 0.05 eV/Å. Each method was then made self-consistent at that one structure and spin, from HSE06's orbitals. To show the one k-point's error, which is probably smaller in the hybrids, PBEsol was also run on a 2×2×2 Monkhorst–Pack mesh. The contact term includes VASP's perturbative term for the core's polarisation at B, which VASP finds with a GGA's potential in every method. It leaves out the frozen core's polarisation at Si. The calculation is scalar-relativistic, with no spin–orbit coupling, and so has no g shift and no orbital term. It has no vibrations either. Nuclear spins, moments and abundances are from EasySpin's table, after Stone (IAEA INDC(NDS)-0658 and 0650).", "lab_check": "For nuclei other than transition-metal guests' own, the method passed its check against 73 measured couplings of 45 centres: HSE06's median error in a coupling's size was 7%, with 65 within 30%. DD-PBE0's was 7%, r²SCAN's 10% and PBEsol's 19%. HSE06's median error in 16 measured quadrupole couplings' sizes was 8%, and 58 of 71 centres had the point group of their source's model. Signs weren't checked, and many of the measured values were read from abstracts or from others' tables. Another 8 measured centres have no finished calculation.", "known_error": "In tests in HSE06 on a few centres, the largest coupling of the atom with the most spin changed by up to 7% in a cell twice as large (5 centres, in SiC, AlN, Si₃N₄ and HfO₂), by up to 3% with a higher cutoff and finer grids (9 centres), and by under 1% when relaxed further (10). In the first two of those tests, weaker couplings changed by up to 11% and 6%. All of those were at the Γ point. For five more centres in smaller cells of InGaZnO₄, In₂O₃ and ZnO, three of them at a mean-value point, the higher cutoff and finer grids changed none by over 4%. In narrower gaps the spin reaches further, and the errors are larger: for Se⁺ in Si, in PBEsol, 512 sites on a mesh changed the nearest Si's coupling by about 20%, and a weaker one by over a factor of two. Each PAW file was tested on a few small radicals or free ions, against all-electron X2C in PySCF in the same functional, with the coupling's operator by our own code. Each isotope below has VASP's error in a for the worst test with s-like spin, and for the worst with pure p or d spin, whose a comes from polarisation alone, where there was such a test. Those errors are percentages of the all-electron HSE06 value, and a positive one lies on the side away from zero. With p or d spin, much of r²SCAN's and PBEsol's difference from HSE06 in a is this error in the core's treatment, so b and the atoms' spins compare the functionals more fairly. The field gradients weren't tested in that way. Quadrupole couplings of B, Zn, Ga, Ge and In may be somewhat off. Searching 61 defects again, with three times the random moves, found a lower state at 7 of their 183 stable charges (4%).", "definitions": "Couplings are for H = S·A·I, with the state's whole spin S, and include the sign of the isotope's magnetic moment. The isotropic part a is the contact term. The axial part b is half of the dipolar principal value of largest size, so an axial tensor has a + 2b along its axis and a − b across it. At g = 2, 28.0 MHz splits a line by 1 mT. Vzz is the electric field gradient's principal value of largest size, and η is |Vxx − Vyy|/|Vzz|. In the methods other than HSE06, b and Vzz are from the principal values whose axes lie nearest to HSE06's. An atom's spin is the net spin, in electrons, of all the space that is nearer to it than to any other atom, so a vacancy's is shared among its neighbours. The parts by angular momentum are those within its PAW sphere, which misses much of a diffuse orbital and can take in some of a neighbour's. Places are in Å from the defect's middle. They and the axes are in the Cartesian frame of the primitive cell below. A small v is a vacancy.", "notes": ["Another state, with S = 0, was relaxed too, and in HSE06 lies 0.11 eV above this one."], "structure_in_HSE06": {"in_words": "One B lies 0.53 Å from a 4-fold site of Si, with 3 Si at 2.04 Å. A 4-fold site of Si is empty, 2.89 Å from the B.", "atoms_as_element_x_y_z_spin": ["B 0.83 -0.83 -0.83 -0.01", "Si -0.69 -1.79 -1.79 0.00", "Si 1.79 -1.79 0.69 0.00", "Si 1.79 0.69 -1.79 0.00", "Si -2.09 -0.37 2.09 0.39", "Si 0.38 2.09 2.10 0.39", "Si -2.10 2.09 -0.38 0.39"]}, "spin_on_all_atoms_by_element": {"HSE06": {"B": -0.01, "Si": 2.01}, "DD-PBE0": {"B": 0.0, "Si": 2.0}, "r²SCAN": {"B": 0.0, "Si": 2.0}, "PBEsol": {"B": 0.01, "Si": 2.0}, "PBEsol on the mesh": {"B": 0.01, "Si": 1.99}}, "isotopes": {"¹¹B": {"I": "3/2", "γ/2π_MHz/T": 13.663, "Q_barn": 0.04059, "natural_abundance_percent": 80.1, "tests_on_radicals": {"with s-like spin": {"all_electron_a_in_HSE06_MHz": 375, "VASP's_error_percent": {"HSE06": 1, "r²SCAN": 2, "PBEsol": 4}}, "with pure p spin": {"all_electron_a_in_HSE06_MHz": -22.0, "VASP's_error_percent": {"HSE06": 99, "r²SCAN": -81, "PBEsol": 5}}, "VASP's_error_in_b_in_HSE06_percent": 2}}, "²⁹Si": {"I": "1/2", "γ/2π_MHz/T": -8.465, "natural_abundance_percent": 4.6832, "tests_on_radicals": {"with s-like spin": {"all_electron_a_in_HSE06_MHz": -416, "VASP's_error_percent": {"HSE06": 1, "r²SCAN": -5, "PBEsol": 2}}, "with pure p spin": {"all_electron_a_in_HSE06_MHz": -145, "VASP's_error_percent": {"HSE06": 3, "r²SCAN": -15, "PBEsol": 8}}, "VASP's_error_in_b_in_HSE06_percent": -1}}}, "about_the_shells": "No symmetry was imposed on the runs. The approximate point group has those of the crystal's operations that keep the nearby atoms within 0.07 Å (0.2 Å in a flexible network, if its bonds match), and the main spins and their couplings within 15%, in HSE06 or on a mesh if one was run. Spins and tensors are averaged over it, since the supercell and its k-point often have less symmetry than the defect. Where they split like nuclei by more than that, the group found is too low. A shell is the nuclei of one element that lie about as far from the defect's middle and whose principal values match within about 5% of the largest, by symmetry or by chance. Its values are their mean, and its place, neighbours and axis are those of one of them. Only the defect's own atoms, those with the most spin and the most strongly coupled are given, and none that lies nearly as close to the defect's image in the next cell. The values are for one frozen structure, whose spin can be gathered on fewer atoms than ESR finds. A real centre that hops or tunnels between like distortions shows their average, and one on another of the host's sites may differ.", "approximate_point_group": "C3v", "shells": [{"nucleus": "¹¹B", "count": 1, "role": "the defect's own", "place_Å": "0.83 -0.83 -0.83", "from_the_nearest_atom_with_the_most_spin_Å": 4.16, "neighbours": "3 Si at 2.04 Å", "spin_on_each_atom": {"HSE06": -0.006, "DD-PBE0": -0.002, "r²SCAN": -0.003, "PBEsol": 0.006, "PBEsol on the mesh": 0.01}, "spin_in_its_sphere_in_HSE06": {"p": -0.001}, "isotropic_a_MHz": {"HSE06": -0.72, "DD-PBE0": -0.69, "r²SCAN": -0.37, "PBEsol": -0.27, "PBEsol on the mesh": -0.06}, "core's_part_of_a_in_HSE06_MHz": -0.03, "axial_b_MHz": {"HSE06": -0.31, "DD-PBE0": -0.32, "r²SCAN": -0.34, "PBEsol": -0.27, "PBEsol on the mesh": 0.01}, "principal_values_in_HSE06_MHz": [-1.33, -0.41, -0.41], "axis_of_b_in_HSE06": "0.58 -0.58 -0.58", "quadrupole_coupling_eQVzz/h_MHz": {"HSE06": 4.33, "DD-PBE0": 3.99, "r²SCAN": 4.05, "PBEsol": 3.57, "PBEsol on the mesh": 3.7}, "η_in_HSE06": 0.0}, {"nucleus": "²⁹Si", "count": 3, "role": "the one with the most spin in HSE06", "place_Å": "0.38 2.09 2.10", "neighbours": "3 Si at 2.36 to 2.37 Å", "spin_on_each_atom": {"HSE06": 0.392, "DD-PBE0": 0.363, "r²SCAN": 0.383, "PBEsol": 0.317, "PBEsol on the mesh": 0.329}, "spin_in_its_sphere_in_HSE06": {"s": 0.054, "p": 0.118, "d": 0.001}, "isotropic_a_MHz": {"HSE06": -242, "DD-PBE0": -221, "r²SCAN": -249, "PBEsol": -203, "PBEsol on the mesh": -202}, "axial_b_MHz": {"HSE06": -18.8, "DD-PBE0": -17.3, "r²SCAN": -18.3, "PBEsol": -14.5, "PBEsol on the mesh": -15.1}, "principal_values_in_HSE06_MHz": [-280, -224, -223], "axis_of_b_in_HSE06": "0.59 0.57 0.57"}, {"nucleus": "²⁹Si", "count": 6, "place_Å": "-4.88 -3.22 2.18", "from_the_nearest_atom_with_the_most_spin_Å": 3.99, "neighbours": "4 Si at 2.36 to 2.37 Å", "spin_on_each_atom": {"HSE06": 0.032, "DD-PBE0": 0.032, "r²SCAN": 0.032, "PBEsol": 0.031, "PBEsol on the mesh": 0.034}, "spin_in_its_sphere_in_HSE06": {"s": 0.003, "p": 0.011, "d": 0.001}, "isotropic_a_MHz": {"HSE06": -13.3, "DD-PBE0": -12.4, "r²SCAN": -14.5, "PBEsol": -11.3, "PBEsol on the mesh": -14.3}, "axial_b_MHz": {"HSE06": -2.0, "DD-PBE0": -1.97, "r²SCAN": -2.0, "PBEsol": -1.79, "PBEsol on the mesh": -1.85}, "principal_values_in_HSE06_MHz": [-17.3, -11.5, -11.1], "axis_of_b_in_HSE06": "-0.58 -0.58 0.58"}, {"nucleus": "²⁹Si", "count": 6, "place_Å": "-3.49 -1.82 0.85", "from_the_nearest_atom_with_the_most_spin_Å": 2.37, "neighbours": "4 Si at 2.36 to 2.37 Å", "spin_on_each_atom": {"HSE06": 0.047, "DD-PBE0": 0.048, "r²SCAN": 0.044, "PBEsol": 0.047, "PBEsol on the mesh": 0.048}, "spin_in_its_sphere_in_HSE06": {"s": 0.003, "p": 0.011, "d": 0.003}, "isotropic_a_MHz": {"PBEsol": -8.7, "PBEsol on the mesh": -13.9}, "axial_b_MHz": {"HSE06": -2.24, "DD-PBE0": -2.24, "r²SCAN": -2.16, "PBEsol": -2.22, "PBEsol on the mesh": -1.97}, "principal_values_in_HSE06_MHz": [-15.4, -9.11, -8.23], "axis_of_b_in_HSE06": "0.59 0.60 0.54"}, {"nucleus": "²⁹Si", "count": 3, "place_Å": "0.52 4.90 4.90", "from_the_nearest_atom_with_the_most_spin_Å": 3.97, "neighbours": "4 Si at 2.36 to 2.37 Å", "spin_on_each_atom": {"HSE06": 0.025, "DD-PBE0": 0.026, "r²SCAN": 0.026, "PBEsol": 0.027, "PBEsol on the mesh": 0.027}, "spin_in_its_sphere_in_HSE06": {"s": 0.002, "p": 0.009, "d": 0.001}, "isotropic_a_MHz": {"HSE06": -10.6, "DD-PBE0": -10.3, "r²SCAN": -11.7, "PBEsol": -9.85, "PBEsol on the mesh": -11.2}, "axial_b_MHz": {"HSE06": -1.63, "DD-PBE0": -1.66, "r²SCAN": -1.66, "PBEsol": -1.61, "PBEsol on the mesh": -1.57}, "principal_values_in_HSE06_MHz": [-13.9, -9.15, -8.86], "axis_of_b_in_HSE06": "0.64 0.55 0.55"}], "zero_field_splitting": {"about": "It's for H = D(Sz² − S(S+1)/3) + E(Sx² − Sy²), and has only the electrons' magnetic dipole interaction, in one spin-polarised determinant. That leaves out spin–orbit coupling, which matters beside heavier atoms, or where two spins share one atom or a diatomic. It isn't corrected for spin contamination, which can change it by tens of per cent. A D or an E under about 150 MHz can be wholly the supercell's, and where E is near D/3, D's sign means little. Unless symmetry makes it zero, a small E beside a large D is rough, and is given only as a bound. It missed its check against 8 measured centres in diamond, SiC and h-BN: HSE06's median error in D's size was 42%, with 6 too large, and PBEsol's was 23%.", "D_MHz": {"HSE06": 822, "DD-PBE0": 755, "r²SCAN": 679, "PBEsol": 642}, "size_of_E_MHz": {"HSE06": 0, "DD-PBE0": 0, "r²SCAN": 0, "PBEsol": 0}, "axis_in_HSE06": "0.58 -0.58 -0.58"}, "agreement_between_methods": {"about": "Each is against HSE06. The overlap is 1 − Σ|s − s′|/Σ(|s| + |s′|) over all atoms, and is 1 where their spins are the same. The counts and the mean are over the shells above that have a principal value of 5 MHz or more in HSE06, and the mean is of the changes' sizes, in the principal value whose axis lies nearest to that of HSE06's largest.", "DD-PBE0": {"overlap_of_the_atoms'_spins": 0.96, "shells_with_the_same_sign_of_a": "4 of 4", "same_strongest_shell": true, "mean_change_in_the_largest_principal_value_percent": 5}, "r²SCAN": {"overlap_of_the_atoms'_spins": 0.97, "shells_with_the_same_sign_of_a": "4 of 4", "same_strongest_shell": true, "mean_change_in_the_largest_principal_value_percent": 5}, "PBEsol": {"overlap_of_the_atoms'_spins": 0.89, "shells_with_the_same_sign_of_a": "4 of 4", "same_strongest_shell": true, "mean_change_in_the_largest_principal_value_percent": 13}}, "host_crystal": {"space_group": "Fd-3m", "primitive_cell_Å": ["0.0000 2.7221 -2.7221", "-2.7221 -2.7221 0.0000", "0.0000 2.7221 2.7221"], "supercell_matrix": [[-3, -6, -3], [-3, 0, 3], [-3, 0, -3]], "nearest_image_Å": 16.3}, "run_times": ["a rough start in PBEsol or PBEsol+U, an HSE06 relaxation, and the couplings in HSE06 and then in the three other methods, and in PBEsol on a mesh, in VASP (215 atoms): 5,707 s on 32 vCPUs (Intel Xeon).", "a rough start in PBEsol or PBEsol+U and an HSE06 relaxation of the other state, in VASP (215 atoms): 2,065 s on 32 vCPUs (AMD EPYC)."]}